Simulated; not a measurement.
{"formula": "YCuAs2", "space_group": "P4/nmm", "property": "orbital make-up of the electronic states", "method": {"name": "r²SCAN, with Löwdin's projections of the states", "program": "our DFT code", "known_error": "In our tests on 61 crystals, our DFT code and VASP agreed within 0.05 eV on a centre and 1 point on a share nine times in ten, but another choice of orbitals often changes a share by 10 to 60% of itself, and typically moves a centre by 0.1 eV, or by 0.3 for an early metal's d and 0.7 for a metal's p."}, "notes": ["Our DFT code projects the states on free atoms' orbitals, made orthogonal by Löwdin's method, and our own script averages over energy, so counts and shares are approximate.", "A shell's centre is the mean energy of the middle 80% of its filled states, over all its element's atoms, and its marks are the means around their 10% and 90% points. Its count includes its share of the bonds, so a formally empty shell has one too.", "Energies are from the Fermi level, and states are counted down to −12 eV, or −17 for Y 4d, As 4s and As 4p. A shell may have gaps between its marks, so its centre is a mean and needn't be a level. Weight in a distant band can pull a mark far out, and the centre too.", "Densities of states are of both spins, and are converged to about 5%, except beside narrow peaks and in dips. Those at the Fermi level are averaged over about 0.1 eV, so beside a steep edge they take in its tail.", "The rest of the states lies in shells that aren't named, such as most elements' outer s, or in no orbital, as between the atoms. Most metals' empty p shells aren't projected on, so their neighbours' counts and shares take in part of that weight.", "The d shell of Y is wide enough to take in part of the neighbours' states, so its weight in the filled states and at the Fermi level can be too high."], "structure": {"origin_choice": 2, "cell": {"a": 3.884, "c": 9.926}, "sites": [["Y", "2c", 0.25, 0.25, 0.2643], ["Cu", "2a", 0.75, 0.25, 0], ["As", "2b", 0.75, 0.25, 0.5], ["As", "2c", 0.25, 0.25, 0.8428]], "relaxed_in": "r²SCAN", "starting_structure": "a measured one from the Crystallography Open Database"}, "values": {"filled_shells": {"Y 4d": {"electrons_per_atom": 2.1, "centre_eV": null, "lower_mark_eV": null, "upper_mark_eV": -0.7}, "Cu 3d": {"electrons_per_atom": 9.7, "centre_eV": -3.02, "lower_mark_eV": -4.3, "upper_mark_eV": -1.6}, "As 4s": {"electrons_per_atom": 1.6, "centre_eV": -11.09, "lower_mark_eV": -12.8, "upper_mark_eV": -6.1}, "As 4p": {"electrons_per_atom": 3.7, "centre_eV": -3.27, "lower_mark_eV": -6.1, "upper_mark_eV": -0.8}}, "states_at_the_fermi_level_per_eV_per_atom": 0.21, "mean_states_per_eV_per_atom_in_ranges_from_the_fermi_level": {"−1.5 to 0 eV": 0.52, "−0.3 to 0 eV": 0.22, "0 to 0.3 eV": 0.18, "0 to 1.5 eV": 0.15}, "shares_at_the_fermi_level_percent": {"As 4p": 60, "Y 4d": 18, "Cu 3d": 13, "As 4s": 6, "the rest": 3}, "states_at_the_fermi_level_per_eV_per_atom_of_its_element": {"Y 4d": 0.15, "Cu 3d": 0.1, "As 4s": 0.024, "As 4p": 0.25}}, "ground_state": {"method": "r²SCAN", "program": "our DFT code", "energy_above_hull_meV_per_atom": 0, "magnetic_order": "none"}, "notes_on_the_results": {"notes": ["Part of Y 4d lies far down, among the s bands, which pull its lower mark down to −9.9 eV, and can pull its centre too, which comes out at −3.18 eV, so neither is given as a value.", "Within 1.5 eV of the Fermi level the density of states, per eV and atom and averaged over about 0.1 eV, is highest (0.85) at the lower end of that range. Within 1.5 eV of the Fermi level it is lowest (0.10) at +0.60 eV."]}, "run_times": {"this_property": ["Our DFT code, r²SCAN single point with density of states (8 atoms, 324 k-points, 2,023-point k-mesh for the density of states): 11 s on 16 vCPUs (AMD EPYC)."]}}